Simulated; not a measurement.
{"series": "A free film of non-polar orthorhombic (Pbcn) Hf0.5Zr0.5O2 with (111) faces, 5 layers of cations thick, bare", "what_changes": "the strain", "about": "These values are gathered from the members' own records, and the series may have further members that aren't given here. A pair of members is compared in the methods that have both. The methods disagree on it if two put it in opposite orders, each by more than any stated margin, and it's otherwise too close to tell if one is within that margin. Signs are counted likewise. A percentage is null where the mean size is within the margin. Agreement between methods doesn't show that they're right.", "quantities": [{"quantity": "the mean surface energy of its two faces, in J/m²", "methods_and_checks": ["Single points, in VASP unless another code is named, on r²SCAN+rVV10 structures that the learned potential PET-MAD searched, at 0 K with static nuclei. One-shot HSE06 is HSE06's energy and levels on r²SCAN+rVV10's orbitals, without self-consistency. r²SCAN+rVV10's bare surface energies, as means over Wulff shapes, against 17 measured on oxides, nearly all by calorimetry on powders: 28% off on average (our mark is 25%), and 7 are too large in size; the changes between them are 79% off (mark 50%), and 37 of 49 go the right way. This missed our marks. The measurements disagree too: monoclinic ZrO2 has 3.45 J/m² by its heat of solution (Radha et al., 2009), and 1.93 by that of adsorbing water (Drazin and Castro, 2015). r²SCAN+rVV10's shifts of the outer atoms, against 18 from diffraction on TiO2, Al2O3, MgO and ZnO: 64% off on average (our mark is 40%), and 12 are too large in size; 16 of 18 have the right sign. This missed our marks. A search with twice the effort, from another seed, found a lower form, by over 0.02 J/m², in 0 of 40 bare films that keep their phase. The largest gain was 0.00 J/m², or 0% of their mean surface energy. The records give the forms so found, but a film with no such start may have missed as much."], "members": [{"member": "at -1.5% biaxial strain", "note": "A film that we count as having left this phase is 0.33 J/m² lower in r²SCAN+rVV10. Any faces with which it leaves its phase are passed over, so its faces needn't be those that it has at other thicknesses.", "r²SCAN+rVV10": 1.639, "r²SCAN": 1.464, "PBEsol": 1.298, "LDA": 1.455, "one-shot HSE06": 1.44}, {"member": "at its crystal's own lattice", "note": "A film that we count as having left this phase is 0.29 J/m² lower in r²SCAN+rVV10. Any faces with which it leaves its phase are passed over, so its faces needn't be those that it has at other thicknesses.", "r²SCAN+rVV10": 1.613, "r²SCAN": 1.402, "PBEsol": 1.301, "LDA": 1.503, "one-shot HSE06": 1.288}, {"member": "at +1.5% biaxial strain", "note": "A film that we count as having left this phase is 0.27 J/m² lower in r²SCAN+rVV10. Any faces with which it leaves its phase are passed over, so its faces needn't be those that it has at other thicknesses.", "r²SCAN+rVV10": 1.606, "r²SCAN": 1.397, "PBEsol": 1.295, "LDA": 1.493, "one-shot HSE06": 1.283}, {"member": "at +3% biaxial strain", "note": "A film that we count as having left this phase is 0.27 J/m² lower in r²SCAN+rVV10. Any faces with which it leaves its phase are passed over, so its faces needn't be those that it has at other thicknesses.", "r²SCAN+rVV10": 1.588, "r²SCAN": 1.378, "PBEsol": 1.28, "LDA": 1.48, "one-shot HSE06": 1.26}, {"member": "with its lattice free", "note": "It has left its phase, as it was cut."}], "agreement": {"margin": 0.02, "all methods": {"on_each_member's_sign": {"agree": 4, "disagree": 0}, "on_each_pair's_order": {"agree": 1, "disagree": 3, "too_close_to_tell": 2}}, "r²SCAN against r²SCAN+rVV10": {"on_each_member's_sign": {"agree": 4, "disagree": 0}, "on_each_pair's_order": {"agree": 4, "disagree": 0, "too_close_to_tell": 2}, "mean_difference": -0.201, "mean_absolute_difference_as_percent_of_the_mean_size": 12.5, "mean_absolute_difference_in_changes_between_members_as_percent_of_their_mean_size": 68.1}, "PBEsol against r²SCAN+rVV10": {"on_each_member's_sign": {"agree": 4, "disagree": 0}, "on_each_pair's_order": {"agree": 1, "disagree": 0, "too_close_to_tell": 5}, "mean_difference": -0.318, "mean_absolute_difference_as_percent_of_the_mean_size": 19.7, "mean_absolute_difference_in_changes_between_members_as_percent_of_their_mean_size": 62.5}, "LDA against r²SCAN+rVV10": {"on_each_member's_sign": {"agree": 4, "disagree": 0}, "on_each_pair's_order": {"agree": 1, "disagree": 3, "too_close_to_tell": 2}, "mean_difference": -0.129, "mean_absolute_difference_as_percent_of_the_mean_size": 8.0, "mean_absolute_difference_in_changes_between_members_as_percent_of_their_mean_size": 144.4}, "one-shot HSE06 against r²SCAN+rVV10": {"on_each_member's_sign": {"agree": 4, "disagree": 0}, "on_each_pair's_order": {"agree": 4, "disagree": 0, "too_close_to_tell": 2}, "mean_difference": -0.294, "mean_absolute_difference_as_percent_of_the_mean_size": 18.2, "mean_absolute_difference_in_changes_between_members_as_percent_of_their_mean_size": 243.1}}}, {"quantity": "the film's energy over the compound's usual crystal, in meV per cation", "methods_and_checks": ["Single points, in VASP unless another code is named, on r²SCAN+rVV10 structures that the learned potential PET-MAD searched, at 0 K with static nuclei. One-shot HSE06 is HSE06's energy and levels on r²SCAN+rVV10's orbitals, without self-consistency. r²SCAN+rVV10's bare surface energies, as means over Wulff shapes, against 17 measured on oxides, nearly all by calorimetry on powders: 28% off on average (our mark is 25%), and 7 are too large in size; the changes between them are 79% off (mark 50%), and 37 of 49 go the right way. This missed our marks. The measurements disagree too: monoclinic ZrO2 has 3.45 J/m² by its heat of solution (Radha et al., 2009), and 1.93 by that of adsorbing water (Drazin and Castro, 2015). r²SCAN+rVV10's shifts of the outer atoms, against 18 from diffraction on TiO2, Al2O3, MgO and ZnO: 64% off on average (our mark is 40%), and 12 are too large in size; 16 of 18 have the right sign. This missed our marks. A search with twice the effort, from another seed, found a lower form, by over 0.02 J/m², in 0 of 40 bare films that keep their phase. The largest gain was 0.00 J/m², or 0% of their mean surface energy. The records give the forms so found, but a film with no such start may have missed as much."], "members": [{"member": "at -1.5% biaxial strain", "note": "A film that we count as having left this phase is 0.33 J/m² lower in r²SCAN+rVV10. Any faces with which it leaves its phase are passed over, so its faces needn't be those that it has at other thicknesses.", "r²SCAN+rVV10": 626.1, "r²SCAN": 557.2, "PBEsol": 538.9, "LDA": 617.6, "one-shot HSE06": 524.1}, {"member": "at its crystal's own lattice", "note": "A film that we count as having left this phase is 0.29 J/m² lower in r²SCAN+rVV10. Any faces with which it leaves its phase are passed over, so its faces needn't be those that it has at other thicknesses.", "r²SCAN+rVV10": 618.8, "r²SCAN": 530.5, "PBEsol": 538.7, "LDA": 648.1, "one-shot HSE06": 471.0}, {"member": "at +1.5% biaxial strain", "note": "A film that we count as having left this phase is 0.27 J/m² lower in r²SCAN+rVV10. Any faces with which it leaves its phase are passed over, so its faces needn't be those that it has at other thicknesses.", "r²SCAN+rVV10": 646.9, "r²SCAN": 551.8, "PBEsol": 564.4, "LDA": 690.1, "one-shot HSE06": 495.1}, {"member": "at +3% biaxial strain", "note": "A film that we count as having left this phase is 0.27 J/m² lower in r²SCAN+rVV10. Any faces with which it leaves its phase are passed over, so its faces needn't be those that it has at other thicknesses.", "r²SCAN+rVV10": 702.4, "r²SCAN": 601.3, "PBEsol": 616.6, "LDA": 759.0, "one-shot HSE06": 548.3}, {"member": "with its lattice free", "note": "It has left its phase, as it was cut.", "r²SCAN+rVV10": 413.1, "r²SCAN": 364.2, "PBEsol": 331.4, "LDA": 373.1, "one-shot HSE06": 333.1}], "agreement": {"margin": 3.0, "all methods": {"on_each_member's_sign": {"agree": 5, "disagree": 0}, "on_each_pair's_order": {"agree": 8, "disagree": 2}}, "r²SCAN against r²SCAN+rVV10": {"on_each_member's_sign": {"agree": 5, "disagree": 0}, "on_each_pair's_order": {"agree": 9, "disagree": 1}, "mean_difference": -80.5, "mean_absolute_difference_as_percent_of_the_mean_size": 13.4, "mean_absolute_difference_in_changes_between_members_as_percent_of_their_mean_size": 21.5}, "PBEsol against r²SCAN+rVV10": {"on_each_member's_sign": {"agree": 5, "disagree": 0}, "on_each_pair's_order": {"agree": 9, "disagree": 0, "too_close_to_tell": 1}, "mean_difference": -83.5, "mean_absolute_difference_as_percent_of_the_mean_size": 13.9, "mean_absolute_difference_in_changes_between_members_as_percent_of_their_mean_size": 3.0}, "LDA against r²SCAN+rVV10": {"on_each_member's_sign": {"agree": 5, "disagree": 0}, "on_each_pair's_order": {"agree": 9, "disagree": 1}, "mean_difference": 16.1, "mean_absolute_difference_as_percent_of_the_mean_size": 5.9, "mean_absolute_difference_in_changes_between_members_as_percent_of_their_mean_size": 40.4}, "one-shot HSE06 against r²SCAN+rVV10": {"on_each_member's_sign": {"agree": 5, "disagree": 0}, "on_each_pair's_order": {"agree": 9, "disagree": 1}, "mean_difference": -127.0, "mean_absolute_difference_as_percent_of_the_mean_size": 21.1, "mean_absolute_difference_in_changes_between_members_as_percent_of_their_mean_size": 32.6}}}, {"quantity": "the film's gap, in eV", "methods_and_checks": ["Single points, in VASP unless another code is named, on r²SCAN+rVV10 structures that the learned potential PET-MAD searched, at 0 K with static nuclei. One-shot HSE06 is HSE06's energy and levels on r²SCAN+rVV10's orbitals, without self-consistency. The crystals' ionisation energies in HSE06, one-shot or self-consistent, against 9 from photoemission on oxides and GaN: 7% off on average (our mark is 10%), and 3 are too large in size; the changes between them are 71% off (mark 50%), and 24 of 27 go the right way. This missed our marks. A search with twice the effort, from another seed, found a lower form, by over 0.02 J/m², in 0 of 40 bare films that keep their phase. The largest gain was 0.00 J/m², or 0% of their mean surface energy. The records give the forms so found, but a film with no such start may have missed as much. One-shot gaps are wider than self-consistent ones by 10% in TiO2, 32% in CeO2, and within 5% of them in our other compounds that had both."], "members": [{"member": "at -1.5% biaxial strain", "note": "A film that we count as having left this phase is 0.33 J/m² lower in r²SCAN+rVV10. Any faces with which it leaves its phase are passed over, so its faces needn't be those that it has at other thicknesses.", "r²SCAN+rVV10": 4.13, "one-shot HSE06": 5.31}, {"member": "at its crystal's own lattice", "note": "A film that we count as having left this phase is 0.29 J/m² lower in r²SCAN+rVV10. Any faces with which it leaves its phase are passed over, so its faces needn't be those that it has at other thicknesses.", "r²SCAN+rVV10": 4.25, "one-shot HSE06": 5.46}, {"member": "at +1.5% biaxial strain", "note": "A film that we count as having left this phase is 0.27 J/m² lower in r²SCAN+rVV10. Any faces with which it leaves its phase are passed over, so its faces needn't be those that it has at other thicknesses.", "r²SCAN+rVV10": 4.22, "one-shot HSE06": 5.43}, {"member": "at +3% biaxial strain", "note": "A film that we count as having left this phase is 0.27 J/m² lower in r²SCAN+rVV10. Any faces with which it leaves its phase are passed over, so its faces needn't be those that it has at other thicknesses.", "r²SCAN+rVV10": 4.13, "one-shot HSE06": 5.34}, {"member": "with its lattice free", "note": "It has left its phase, as it was cut.", "r²SCAN+rVV10": 4.57, "one-shot HSE06": 5.78}], "agreement": {"margin": 0.05, "one-shot HSE06 against r²SCAN+rVV10": {"on_each_member's_sign": {"agree": 5, "disagree": 0}, "on_each_pair's_order": {"agree": 8, "disagree": 0, "too_close_to_tell": 2}, "mean_difference": 1.2, "mean_absolute_difference_as_percent_of_the_mean_size": 28.3, "mean_absolute_difference_in_changes_between_members_as_percent_of_their_mean_size": 6.0}}}, {"quantity": "the crystal's ionisation energy through the film's faces, as their mean, in eV", "methods_and_checks": ["Single points, in VASP unless another code is named, on r²SCAN+rVV10 structures that the learned potential PET-MAD searched, at 0 K with static nuclei. One-shot HSE06 is HSE06's energy and levels on r²SCAN+rVV10's orbitals, without self-consistency. The crystals' ionisation energies in HSE06, one-shot or self-consistent, against 9 from photoemission on oxides and GaN: 7% off on average (our mark is 10%), and 3 are too large in size; the changes between them are 71% off (mark 50%), and 24 of 27 go the right way. This missed our marks. A search with twice the effort, from another seed, found a lower form, by over 0.02 J/m², in 0 of 40 bare films that keep their phase. The largest gain was 0.00 J/m², or 0% of their mean surface energy. The records give the forms so found, but a film with no such start may have missed as much. One-shot gaps are wider than self-consistent ones by 10% in TiO2, 32% in CeO2, and within 5% of them in our other compounds that had both."], "members": [{"member": "at -1.5% biaxial strain", "note": "A film that we count as having left this phase is 0.33 J/m² lower in r²SCAN+rVV10. Any faces with which it leaves its phase are passed over, so its faces needn't be those that it has at other thicknesses.", "r²SCAN+rVV10": 7.58, "one-shot HSE06": 8.34}, {"member": "at its crystal's own lattice", "note": "A film that we count as having left this phase is 0.29 J/m² lower in r²SCAN+rVV10. Any faces with which it leaves its phase are passed over, so its faces needn't be those that it has at other thicknesses.", "r²SCAN+rVV10": 7.73, "one-shot HSE06": 8.48}, {"member": "at +1.5% biaxial strain", "note": "A film that we count as having left this phase is 0.27 J/m² lower in r²SCAN+rVV10. Any faces with which it leaves its phase are passed over, so its faces needn't be those that it has at other thicknesses.", "r²SCAN+rVV10": 7.62, "one-shot HSE06": 8.38}, {"member": "at +3% biaxial strain", "note": "A film that we count as having left this phase is 0.27 J/m² lower in r²SCAN+rVV10. Any faces with which it leaves its phase are passed over, so its faces needn't be those that it has at other thicknesses.", "r²SCAN+rVV10": 7.46, "one-shot HSE06": 8.21}, {"member": "with its lattice free", "note": "It has left its phase, as it was cut."}], "agreement": {"margin": 0.05, "one-shot HSE06 against r²SCAN+rVV10": {"on_each_member's_sign": {"agree": 4, "disagree": 0}, "on_each_pair's_order": {"agree": 5, "disagree": 0, "too_close_to_tell": 1}, "mean_difference": 0.755, "mean_absolute_difference_as_percent_of_the_mean_size": 9.9, "mean_absolute_difference_in_changes_between_members_as_percent_of_their_mean_size": 4.7}}}, {"quantity": "the mean surface stress, in N/m", "methods_and_checks": ["Single points, in VASP unless another code is named, on r²SCAN+rVV10 structures that the learned potential PET-MAD searched, at 0 K with static nuclei. One-shot HSE06 is HSE06's energy and levels on r²SCAN+rVV10's orbitals, without self-consistency. It hasn't been checked against measurements. A search with twice the effort, from another seed, found a lower form, by over 0.02 J/m², in 0 of 40 bare films that keep their phase. The largest gain was 0.00 J/m², or 0% of their mean surface energy. The records give the forms so found, but a film with no such start may have missed as much."], "members": [{"member": "at -1.5% biaxial strain", "note": "A film that we count as having left this phase is 0.33 J/m² lower in r²SCAN+rVV10. Any faces with which it leaves its phase are passed over, so its faces needn't be those that it has at other thicknesses.", "r²SCAN+rVV10": 6.22}, {"member": "at its crystal's own lattice", "note": "A film that we count as having left this phase is 0.29 J/m² lower in r²SCAN+rVV10. Any faces with which it leaves its phase are passed over, so its faces needn't be those that it has at other thicknesses.", "r²SCAN+rVV10": 1.72}, {"member": "at +1.5% biaxial strain", "note": "A film that we count as having left this phase is 0.27 J/m² lower in r²SCAN+rVV10. Any faces with which it leaves its phase are passed over, so its faces needn't be those that it has at other thicknesses.", "r²SCAN+rVV10": 1.13}, {"member": "at +3% biaxial strain", "note": "A film that we count as having left this phase is 0.27 J/m² lower in r²SCAN+rVV10. Any faces with which it leaves its phase are passed over, so its faces needn't be those that it has at other thicknesses.", "r²SCAN+rVV10": 0.91}]}, {"quantity": "the vacuum's level beside the polarisation's negative face, over that beside its positive one, in eV", "methods_and_checks": ["Single points, in VASP unless another code is named, on r²SCAN+rVV10 structures that the learned potential PET-MAD searched, at 0 K with static nuclei. One-shot HSE06 is HSE06's energy and levels on r²SCAN+rVV10's orbitals, without self-consistency. It hasn't been checked against measurements. A search with twice the effort, from another seed, found a lower form, by over 0.02 J/m², in 0 of 40 bare films that keep their phase. The largest gain was 0.00 J/m², or 0% of their mean surface energy. The records give the forms so found, but a film with no such start may have missed as much."], "members": [{"member": "at -1.5% biaxial strain", "note": "A film that we count as having left this phase is 0.33 J/m² lower in r²SCAN+rVV10. Any faces with which it leaves its phase are passed over, so its faces needn't be those that it has at other thicknesses.", "r²SCAN+rVV10": -0.11, "r²SCAN": -0.11, "PBEsol": -0.09, "LDA": -0.09}, {"member": "at +3% biaxial strain", "note": "A film that we count as having left this phase is 0.27 J/m² lower in r²SCAN+rVV10. Any faces with which it leaves its phase are passed over, so its faces needn't be those that it has at other thicknesses.", "r²SCAN+rVV10": 0.09, "r²SCAN": 0.09, "PBEsol": 0.08, "LDA": 0.08}], "agreement": {"margin": 0.05, "all methods": {"on_each_member's_sign": {"agree": 2, "disagree": 0}, "on_each_pair's_order": {"agree": 1, "disagree": 0}}, "r²SCAN against r²SCAN+rVV10": {"on_each_member's_sign": {"agree": 2, "disagree": 0}, "on_each_pair's_order": {"agree": 1, "disagree": 0}, "mean_difference": 0.0, "mean_absolute_difference_as_percent_of_the_mean_size": 0.0, "mean_absolute_difference_in_changes_between_members_as_percent_of_their_mean_size": 0.0}, "PBEsol against r²SCAN+rVV10": {"on_each_member's_sign": {"agree": 2, "disagree": 0}, "on_each_pair's_order": {"agree": 1, "disagree": 0}, "mean_difference": 0.005, "mean_absolute_difference_as_percent_of_the_mean_size": 15.0, "mean_absolute_difference_in_changes_between_members_as_percent_of_their_mean_size": 15.0}, "LDA against r²SCAN+rVV10": {"on_each_member's_sign": {"agree": 2, "disagree": 0}, "on_each_pair's_order": {"agree": 1, "disagree": 0}, "mean_difference": 0.005, "mean_absolute_difference_as_percent_of_the_mean_size": 15.0, "mean_absolute_difference_in_changes_between_members_as_percent_of_their_mean_size": 15.0}}}]}